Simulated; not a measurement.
{"material": "amorphous SiO₂/largely crystalline HfO₂ with an oxide layer of 50% Dy and 50% V", "family": "dipole layers between amorphous silica and largely crystalline hafnia", "design": {"dopant": "Dy", "codopant": "V", "share": 50}, "added_cations_1e14_per_cm2": {"Dy": 3.63, "V": 3.63}, "method": "Learned potentials made this structure. NEP89 quenched the two films, and PET-MAD relaxed them, and then, with every mass set to 25 u, melted the middle of the stack at 5000 K, held it at 3200 K for 4.5 ps, cooled it to 1400 K in 9 ps and then to 100 K, and relaxed it. r²SCAN in our DFT code at 500 eV (PAW, Γ point, dipole correction) then relaxed it for up to 12 steps, towards 0.12 eV/Å. Atoms tagged 0 stayed where the potentials put them, and those tagged 2 moved as one body. The undoped stacks' and crystalline oxides' values were calculated beforehand in our DFT code, with the same PAW files. A threshold shift is the vacuum step of a blank, which is the same stack with a layer of HfO₂, less this stack's. The learned potential is poor for open 4f shells, so it melted Y in place of Dy, and only the DFT relaxation tells the two apart. There Dy is trivalent, with its 4f electrons held in the core, so their levels are left out of the gap.", "check_against_measurements": "This method missed its check: for six elements, differences between mean shifts were 0.32 V off, where 0.25 was allowed and predicting no change gives 0.44. That supports a large change's direction, and not its size. The other quantities are unchecked. Measured with Dy alone, in other stacks: about −0.25 V from a 1 nm cap, of which an unknown share reached the interface (Van Elshocht et al., Journal of Vacuum Science and Technology B 27, 209, 2009). No measured shift was compared for V.", "limits": "There is no silicon channel, gate metal or fixed charge, and the layer was put at the interface by hand. The potentials have no explicit long-range electrostatics. PET-MAD's energies favour large dipoles more than r²SCAN's do, so it probably exaggerates differences between layers. The slab's free faces can set its gap. The melt's height is fixed by an assumed volume for each oxide, which the added thickness mostly repeats.", "note": "This is one small glass. Its step scatters from glass to glass by 0.6 to 1.2 V, depending on the layer, so only the mean of many is a prediction. A state's shares are as our DFT code divides it among the atoms, and another division would give other shares.", "caution": "Some of these results are doubtful; see the notes after them.", "zero_of_the_shifts": "The blank only adds HfO₂ to HfO₂, which should shift nothing, yet its vacuum step lies 0.26 ± 0.05 V from that of the stack with no layer, for an unknown cause. So the zero of these shifts is unsure by about that much, and those from the blank were mostly more negative than the measured ones.", "threshold_shift_of_all_cells_V": {"mean": -0.297, "standard_error": 0.083, "cells": 126, "mean_from_the_stack_with_no_layer": -0.037}, "r2SCAN": {"vacuum_step_hafnia_less_silica_eV": -1.639, "slab_gap_eV": 2.407, "highest_filled_state_shares": {"Si": 0.02, "O": 0.93, "Hf": 0.01, "Dy": 0.01, "V": 0.02}, "lowest_empty_state_shares": {"Si": 0.01, "O": 0.27, "Hf": 0.01, "Dy": 0.01, "V": 0.7}, "threshold_shift_V": 0.131, "largest_force_left_eV_per_angstrom": 0.097, "dopants": {"Dy": {"effective_coordination_number": 5.14, "oxygen_bond_angstrom": 2.214, "share_of_its_oxygens_on_Si": 0.29, "share_of_its_oxygens_on_Hf": 0.38}, "V": {"effective_coordination_number": 3.78, "oxygen_bond_angstrom": 1.718, "share_of_its_oxygens_on_Si": 0.2, "share_of_its_oxygens_on_Hf": 0.33}}, "Si_O_Si_bridges": 44, "oxygens_on_one_Si": 8, "O_O_bonds": 0}, "structure_from_the_learned_potentials": {"cell_angstrom": [10.5, 10.5, 30.0], "elements": "Si O O O O O O Si O Si O O Si O Si Si O O O O O O O Si O Si Si Si O Si O O Si O Si O O O Si Si O O O O O O Si Si O O O O O O Si Si O O O O O Si Si O O O O Si O Si O Si O Hf Hf O Hf Hf Hf O O Hf Hf O O Hf Hf O Hf O O O O O O O Hf O Hf Hf O O O Hf O O O O O O Hf O O Hf O O O Hf O O O Hf O O O Hf O Hf O O O O O O O Hf Hf O Hf Hf O O O O Dy O O O Dy V O O Dy O V V O O O O O O O Dy O V O O", "tags": "000101010101000101100110101010011100000101101001111000110010110010111110122221212221221211212122211112212211221111111222222112211121212112212111111111111111111111111111", "positions_angstrom": [[4.192, 7.309, 6.498], [10.113, 2.678, 7.174], [5.676, 0.878, 5.376], [5.755, 2.396, 11.877], [7.445, 2.252, 6.881], [6.629, 3.909, 14.428], [2.158, 2.069, 6.652], [8.07, 4.643, 14.162], [2.629, 6.923, 6.27], [1.898, 2.223, 12.944], [1.363, 6.406, 8.598], [4.417, 4.894, 12.405], [7.486, 5.762, 8.832], [6.693, 7.176, 8.719], [5.198, 10.013, 6.195], [8.612, 0.259, 10.012], [8.448, 8.192, 6.631], [7.68, 5.297, 10.342], [10.268, 5.434, 10.679], [10.499, 6.681, 6.23], [5.989, 3.708, 5.508], [3.722, 3.158, 10.471], [0.533, 7.909, 10.534], [3.377, 1.341, 7.448], [1.716, 0.791, 13.712], [1.363, 6.176, 6.97], [0.694, 9.318, 11.27], [5.959, 2.256, 6.258], [10.175, 9.728, 15.522], [1.162, 3.162, 7.334], [6.44, 9.789, 7.216], [8.567, 4.537, 12.614], [0.975, 6.39, 10.179], [10.108, 10.403, 10.659], [8.837, 1.728, 7.478], [5.156, 6.067, 6.138], [8.263, 9.516, 9.034], [6.666, 4.734, 7.878], [5.213, 7.354, 9.336], [0.157, 3.252, 15.239], [4.788, 8.552, 5.591], [6.673, 0.53, 13.506], [4.78, 6.095, 10.224], [4.737, 2.256, 7.358], [7.352, 0.432, 11.017], [1.644, 3.34, 8.889], [6.424, 5.077, 6.284], [6.13, 0.778, 12.053], [0.209, 9.239, 12.877], [3.442, 2.683, 13.105], [0.961, 3.233, 13.807], [8.926, 6.031, 8.148], [8.643, 1.626, 9.086], [3.774, 10.405, 6.864], [4.412, 3.285, 11.934], [8.832, 5.656, 11.454], [4.245, 7.67, 8.095], [7.83, 5.786, 5.783], [4.907, 8.709, 10.181], [1.404, 4.589, 6.647], [0.375, 6.803, 14.807], [3.922, 9.119, 11.409], [8.938, 6.659, 6.638], [8.978, 0.225, 6.866], [0.133, 1.771, 15.939], [2.813, 1.052, 8.945], [2.281, 5.928, 11.054], [2.415, 2.353, 9.93], [1.588, 2.062, 11.33], [3.808, 6.164, 11.527], [8.724, 7.104, 12.106], [8.029, 9.513, 7.424], [6.011, 7.094, 19.378], [9.706, 1.455, 24.198], [4.458, 9.289, 23.097], [0.96, 7.85, 24.621], [6.207, 1.454, 24.198], [0.992, 3.022, 19.353], [9.706, 6.705, 24.197], [2.634, 1.895, 18.88], [2.708, 8.172, 22.804], [7.956, 9.292, 23.1], [2.708, 6.701, 24.194], [4.451, 4.618, 20.809], [0.954, 5.409, 24.563], [0.957, 4.038, 23.095], [9.693, 5.709, 20.494], [7.952, 5.411, 24.57], [2.715, 0.486, 20.428], [0.845, 9.509, 20.891], [7.958, 2.604, 24.624], [9.654, 9.717, 18.694], [6.208, 2.924, 22.809], [5.216, 9.46, 16.778], [7.958, 7.853, 24.624], [4.456, 7.85, 24.623], [7.956, 4.041, 23.098], [5.592, 1.475, 18.545], [7.888, 8.181, 19.321], [6.074, 0.517, 20.498], [8.094, 9.508, 20.959], [2.707, 2.922, 22.803], [4.455, 2.6, 24.622], [1.086, 8.128, 19.202], [7.952, 0.162, 24.573], [9.695, 0.202, 22.613], [6.35, 4.061, 19.026], [2.991, 7.177, 19.47], [0.96, 2.6, 24.622], [2.703, 0.197, 22.612], [2.588, 5.596, 20.537], [9.684, 7.204, 19.077], [4.47, 9.614, 20.848], [4.308, 3.187, 18.897], [0.712, 4.382, 16.247], [2.49, 9.672, 18.89], [7.659, 7.931, 17.235], [0.958, 9.288, 23.096], [9.706, 8.176, 22.809], [6.202, 0.201, 22.612], [0.954, 0.159, 24.565], [4.457, 4.039, 23.095], [2.704, 5.447, 22.611], [7.904, 1.542, 20.375], [6.495, 9.753, 18.958], [6.207, 6.702, 24.197], [6.201, 5.45, 22.611], [6.358, 5.48, 20.495], [9.975, 1.713, 18.784], [5.377, 6.781, 16.279], [4.458, 0.159, 24.568], [4.436, 1.711, 20.693], [6.208, 8.175, 22.809], [0.948, 1.579, 20.8], [9.695, 5.451, 22.612], [8.112, 3.049, 19.063], [9.743, 0.342, 20.48], [9.707, 2.926, 22.809], [2.707, 1.452, 24.195], [9.454, 0.556, 17.14], [4.457, 5.408, 24.567], [7.973, 6.751, 20.817], [8.024, 4.247, 20.956], [0.924, 4.264, 20.988], [4.774, 4.882, 15.402], [7.669, 10.448, 16.331], [9.4, 1.002, 13.633], [3.884, 7.653, 12.228], [7.459, 1.846, 14.852], [6.136, 0.502, 17.139], [7.975, 2.083, 17.273], [0.925, 6.783, 20.764], [9.008, 7.804, 14.084], [5.535, 1.453, 15.97], [1.312, 6.112, 15.982], [0.147, 0.074, 14.097], [4.41, 3.738, 17.063], [1.326, 7.169, 17.349], [2.826, 5.885, 15.305], [9.078, 3.532, 14.9], [9.74, 4.271, 18.99], [4.709, 10.44, 11.93], [8.149, 6.038, 14.858], [4.47, 8.564, 18.794], [2.333, 9.588, 11.232], [6.377, 8.133, 16.137], [6.896, 8.393, 14.593], [2.514, 4.384, 18.97]]}, "structure_after_r2SCAN": {"cell_angstrom": [10.5, 10.5, 30.0], "elements": "Si O O O O O O Si O Si O O Si O Si Si O O O O O O O Si O Si Si Si O Si O O Si O Si O O O Si Si O O O O O O Si Si O O O O O O Si Si O O O O O Si Si O O O O Si O Si O Si O Hf Hf O Hf Hf Hf O O Hf Hf O O Hf Hf O Hf O O O O O O O Hf O Hf Hf O O O Hf O O O O O O Hf O O Hf O O O Hf O O O Hf O O O Hf O Hf O O O O O O O Hf Hf O Hf Hf O O O O Dy O O O Dy V O O Dy O V V O O O O O O O Dy O V O O", "tags": "000101010101000101100110101010011100000101101001111000110010110010111110122221212221221211212122211112212211221111111222222112211121212112212111111111111111111111111111", "positions_angstrom": [[4.192, 7.309, 6.498], [10.113, 2.678, 7.174], [5.676, 0.878, 5.376], [5.806, 2.385, 11.813], [7.445, 2.252, 6.881], [6.799, 3.719, 14.375], [2.158, 2.069, 6.652], [8.224, 4.482, 14.119], [2.629, 6.923, 6.27], [2.01, 2.136, 12.896], [1.363, 6.406, 8.598], [4.468, 4.879, 12.37], [7.486, 5.762, 8.832], [6.693, 7.176, 8.719], [5.198, 10.013, 6.195], [8.629, 0.254, 10.005], [8.448, 8.192, 6.631], [7.695, 5.266, 10.334], [10.306, 5.361, 10.627], [10.499, 6.681, 6.23], [5.989, 3.708, 5.508], [3.752, 3.164, 10.425], [0.528, 7.874, 10.488], [3.377, 1.341, 7.448], [1.863, 0.68, 13.616], [1.363, 6.176, 6.97], [0.727, 9.279, 11.208], [5.959, 2.256, 6.258], [10.471, 9.504, 15.468], [1.162, 3.162, 7.334], [6.44, 9.789, 7.216], [8.681, 4.417, 12.563], [0.992, 6.356, 10.171], [10.131, 10.379, 10.642], [8.837, 1.728, 7.478], [5.156, 6.067, 6.138], [8.263, 9.516, 9.034], [6.666, 4.734, 7.878], [5.213, 7.354, 9.336], [0.298, 3.082, 15.197], [4.788, 8.552, 5.591], [6.702, 0.486, 13.461], [4.768, 6.091, 10.205], [4.737, 2.256, 7.358], [7.369, 0.408, 10.998], [1.644, 3.34, 8.889], [6.424, 5.077, 6.284], [6.148, 0.765, 12.023], [0.318, 9.131, 12.823], [3.535, 2.657, 13.059], [1.063, 3.121, 13.754], [8.926, 6.031, 8.148], [8.643, 1.626, 9.086], [3.774, 10.405, 6.864], [4.474, 3.28, 11.869], [8.886, 5.565, 11.421], [4.245, 7.67, 8.095], [7.83, 5.786, 5.783], [4.941, 8.711, 10.175], [1.404, 4.589, 6.647], [0.55, 6.602, 14.678], [3.941, 9.118, 11.385], [8.938, 6.659, 6.638], [8.978, 0.225, 6.866], [0.306, 1.585, 15.856], [2.813, 1.052, 8.945], [2.292, 5.915, 11.066], [2.439, 2.356, 9.907], [1.649, 2.024, 11.305], [3.821, 6.161, 11.524], [8.798, 7.001, 12.096], [8.029, 9.513, 7.424], [6.303, 6.758, 19.257], [10.02, 1.112, 24.063], [4.772, 8.945, 22.962], [1.274, 7.506, 24.486], [6.521, 1.11, 24.063], [1.292, 2.679, 19.226], [10.02, 6.361, 24.062], [2.937, 1.552, 18.763], [3.022, 7.829, 22.669], [8.27, 8.948, 22.965], [3.022, 6.358, 24.059], [4.754, 4.277, 20.676], [1.268, 5.066, 24.428], [1.271, 3.695, 22.96], [10.003, 5.381, 20.36], [8.266, 5.068, 24.435], [3.02, 0.157, 20.306], [1.139, 9.167, 20.762], [8.272, 2.26, 24.489], [9.883, 9.402, 18.567], [6.522, 2.581, 22.674], [5.499, 9.064, 16.681], [8.272, 7.51, 24.49], [4.77, 7.506, 24.488], [8.27, 3.698, 22.963], [5.839, 1.1, 18.459], [8.195, 7.842, 19.173], [6.368, 0.179, 20.373], [8.404, 9.156, 20.829], [3.021, 2.578, 22.668], [4.769, 2.257, 24.488], [1.406, 7.795, 19.103], [8.266, -0.181, 24.438], [10.009, -0.141, 22.478], [6.644, 3.718, 18.897], [3.284, 6.826, 19.33], [1.274, 2.257, 24.487], [3.017, -0.146, 22.477], [2.894, 5.245, 20.4], [10.002, 6.879, 18.946], [4.782, 9.267, 20.716], [4.602, 2.849, 18.76], [0.892, 4.21, 16.183], [2.796, 9.34, 18.783], [7.917, 7.589, 17.079], [1.272, 8.945, 22.961], [10.02, 7.833, 22.674], [6.516, -0.142, 22.478], [1.268, -0.184, 24.43], [4.771, 3.696, 22.96], [3.018, 5.104, 22.476], [8.199, 1.203, 20.274], [6.814, 9.42, 18.823], [6.521, 6.358, 24.062], [6.515, 5.107, 22.476], [6.654, 5.142, 20.357], [10.244, 1.396, 18.672], [5.585, 6.391, 16.151], [4.772, -0.185, 24.433], [4.735, 1.376, 20.602], [6.522, 7.831, 22.674], [1.246, 1.238, 20.668], [10.009, 5.108, 22.477], [8.415, 2.727, 18.98], [10.028, 0.004, 20.357], [10.021, 2.582, 22.674], [3.021, 1.109, 24.06], [9.693, 0.25, 17.035], [4.771, 5.064, 24.432], [8.277, 6.405, 20.664], [8.329, 3.909, 20.823], [1.242, 3.921, 20.855], [4.885, 4.555, 15.252], [7.938, 10.142, 16.175], [9.516, 0.812, 13.656], [3.899, 7.655, 12.21], [7.641, 1.663, 14.843], [6.417, 0.13, 17.05], [8.162, 1.729, 17.212], [1.236, 6.436, 20.642], [9.183, 7.655, 14.053], [5.743, 1.073, 15.925], [1.508, 5.909, 15.836], [0.324, -0.065, 14.062], [4.668, 3.375, 16.926], [1.606, 6.954, 17.192], [3.0, 5.648, 15.126], [9.226, 3.377, 14.869], [10.042, 3.938, 18.869], [4.708, 10.452, 11.902], [8.327, 5.874, 14.825], [4.768, 8.225, 18.68], [2.358, 9.559, 11.149], [6.599, 7.739, 16.004], [7.032, 8.139, 14.461], [2.807, 4.042, 18.833]]}, "notes_on_the_results": {"known_limit": "Where our DFT code holds a lanthanide's 4f shell in the core, it uses pslibrary's PAW files with an added f projector. That projector was set by agreement with VASP, so a repeat in VASP isn't wholly independent. "}, "run_times": ["melt and quench of 2 cells with the learned potential PET-MAD, 64 runs (168 atoms): 2,543 to 5,725 s each on 4 vCPUs (AMD EPYC, Intel Xeon).", "r²SCAN relaxation in our DFT code, 128 runs (168 atoms): 115 to 1,198 s each on 16 vCPUs (AMD EPYC, Intel Xeon).", "HSE06 single point in our DFT code, 4 runs (168 atoms): 693 to 1,513 s each on 16 vCPUs (AMD EPYC, Intel Xeon)."]}